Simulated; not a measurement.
{"formula": "Gd2Cu(SeO3)4", "space_group": "P2_1/c", "property": "Bader charges", "method": {"name": "r²SCAN+U (U = 3 eV on Cu), with Bader's analysis of the density", "program": "our DFT code", "known_error": "In our tests on over 100 crystals, our DFT code's and VASP's mean charges of an element differed by 0.01 e in the median, and by about 0.3 e at most, in perchlorates, where our DFT code's match a calculation with all the electrons."}, "notes": ["Sites are numbered by element in the order of the structure's list, and are given only where an element's atoms differ by 0.05 e or more.", "A Bader charge is not an oxidation state: in a salt it's usually smaller, and in an alloy it also counts how the atoms share the space.", "Our own script averages the atoms' charges, and gives any maximum of the density on a bond between two like atoms of a non-metal or metalloid to those atoms.", "The remaining notes are on the crystal's structure and ground state.", "In our tests on ten oxides and oxychlorides of divalent Cu, the gap in r²SCAN with a U missed measured ones by 0.4 eV on average, and was from 1.0 too narrow to 0.4 too wide.", "r²SCAN+U can choose the wrong magnetic order, or give one to a crystal that really has none."], "caution": "The crystal's structure or ground state is in some doubt; see the notes after the results.", "structure": {"cell": {"a": 10.563, "b": 6.92, "c": 8.163, "beta": 110.38}, "sites": [["Gd", "4e", 0.417, 0.1619, 0.2641], ["Cu", "2a", 0, 0, 0], ["Se", "4e", 0.1374, 0.1652, 0.3799], ["Se", "4e", 0.3124, 0.6764, 0.364], ["O", "4e", 0.0563, 0.1189, 0.825], ["O", "4e", 0.1548, 0.1126, 0.182], ["O", "4e", 0.3025, 0.2243, 0.4731], ["O", "4e", 0.3429, 0.6139, 0.573], ["O", "4e", 0.3919, 0.5076, 0.2802], ["O", "4e", 0.4382, 0.6511, 0.9096]], "relaxed_in": "r²SCAN+U (U = 3 eV on Cu)", "starting_structure": "a measured one from the Crystallography Open Database"}, "values": {"mean_charges_e": {"Gd": 2.3, "Cu": 1.22, "Se": 2.08, "O": -1.18}, "charges_of_unlike_sites_e": {"O1": -1.12, "O2": -1.15, "O3": -1.19, "O4": -1.19, "O5": -1.21, "O6": -1.2}, "mean_basin_volumes_Å3": {"Gd": 14.1, "Cu": 13.6, "Se": 17.3, "O": 13.8}}, "ground_state": {"method": "r²SCAN+U", "program": "our DFT code", "energy_above_hull_meV_per_atom": 0, "magnetic_order": "ferrimagnetic", "kind_of_order_is_decided_in_this_method": false}, "notes_on_the_results": {"notes": ["The remaining notes are on the crystal's structure and ground state.", "The magnetic order is undecided, since the lowest states are too close to rank with confidence."]}, "run_times": {"this_property": ["Our DFT code, r²SCAN+U single point with Bader charges (38 atoms, 72 k-points, spin-polarised): 2.2 min on 16 vCPUs (AMD EPYC)."]}}